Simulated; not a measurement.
{"formula": "Hf3Co2RhGa3", "space_group": "P-62m", "property": "relaxed structure and formation energy", "method": {"name": "r²SCAN", "program": "dft", "known_error": "On magnetic metals in our tests, it missed measured formation enthalpies by 0.08 eV per atom and volumes by 2% on average. Its competing phases and elements may have used any of our builds. Put on one zero, their energies agreed within 0.13 meV per atom in nine of ten, but about one magnetic run in fifty ended in another state."}, "notes": ["A learned potential took the relaxation's first steps, and DFT finished it. No distortion of lower symmetry was looked for, except any that an order of spins or orbitals brings, so the crystal may be unstable against one.", "The values with spin–orbit coupling rest on a further run, with no atom moved and the spins started along c. All the others leave it out.", "The hull is built from a list of measured and predicted phases of these elements, in the same method. Most of those were relaxed by a learned potential and then loosely by DFT, which in a few left the potential's cell as it was.", "In our tests the cohesive energies of 22 transition metals missed by 0.4 eV per atom on average, and a compound carries its elements' errors in proportion.", "The states at the Fermi level are averaged over about 0.1 eV.", "Our list of phases has no other structure of this formula, so none was compared.", "r²SCAN puts the magnetic metals Cr, Fe and Co too low in energy beside many of their compounds, so one that has been made can seem unstable, most of all where that element is among its competing phases. In our tests, the formation energies of CoSb, Co₂P, Zr₂Co, HfCo₂, FeGe, FeSi and Cr₃Si lay about 0.1 to 0.2 eV per atom above measured ones, but those of Pt's alloys with Cr or Fe (CrPt₃, FePt, FePt₃ and Fe₃Pt) lay about as far below.", "r²SCAN can give a metal moments that are too large, or that the real one lacks, and can choose the wrong order."], "values": {"formation_energy_eV_per_atom": -0.628, "energy_above_hull_meV_per_atom": 5, "cohesive_energy_eV_per_atom": 5.35, "band_gap_eV": 0.0, "states_at_fermi_level_per_eV_per_atom": 0.65, "unenhanced_sommerfeld_coefficient_mJ_per_K2_per_mol_of_atoms": 1.52, "density_g_per_cm3": 11.41, "volume_Å3_per_atom": 15.61, "magnetic_order": "antiferromagnetic", "kind_of_order_is_decided_in_this_method": true, "net_moment_μB_per_formula_unit": 0.0, "formation_energy_with_spin_orbit_eV_per_atom": -0.63, "band_gap_with_spin_orbit_eV": 0.0, "states_at_fermi_level_with_spin_orbit_per_eV_per_atom": 0.64, "dimensions_of_bonding": 3, "is_polar": false, "nearest_neighbours_Å": {"Rh–Ga": 2.55, "Co–Ga": 2.56, "Hf–Co": 2.7}, "neighbours": {"Hf": "4 Co at 2.70 Å, 6 Ga (2 at 2.80 and 4 at 2.98 Å), 1 Rh at 2.81 Å and 2 Hf at 3.28 Å", "Co": "3 Ga at 2.56 Å and 6 Hf at 2.70 Å", "Rh": "6 Ga at 2.55 Å and 3 Hf at 2.81 Å", "Ga": "2 Rh at 2.55 Å, 2 Co at 2.56 Å and 6 Hf (2 at 2.80 and 4 at 2.98 Å)"}, "shortest_distances_of_other_pairs_Å": {"Co–Co": 3.28, "Rh–Rh": 3.28, "Ga–Ga": 3.28}, "lowest_mixture_of_other_formulas": [{"formula": "HfCoGa", "space_group": "P-62m", "share_of_atoms": 0.667, "formation_energy_eV_per_atom": -0.513, "structure_is_from": "the Materials Project"}, {"formula": "HfRhGa", "space_group": "P-62m", "share_of_atoms": 0.333, "formation_energy_eV_per_atom": -0.873, "structure_is_from": "the Materials Project"}], "energy_above_that_mixture_meV_per_atom": 5}, "structure": {"cell": {"a": 7.038, "c": 3.276}, "sites": [["Hf", "3f", 0.3992, 0, 0], ["Co", "2d", "1/3", "2/3", 0.5], ["Rh", "1a", 0, 0, 0], ["Ga", "3g", 0.722, 0, 0.5]], "relaxed_in": "r²SCAN", "before_relaxation": {"source": "a calculated one from the Open Quantum Materials Database", "space_group": "P-62m", "cell": {"a": 6.984, "c": 3.365}, "sites": [["Hf", "3f", 0.4063, 0, 0], ["Co", "2d", "1/3", "2/3", 0.5], ["Rh", "1a", 0, 0, 0], ["Ga", "3g", 0.7264, 0, 0.5]]}}, "notes_on_the_results": {"notes": ["The formation energy is relative to hcp Hf, ferromagnetic fcc Co (lower in r²SCAN than its usual form), fcc Rh and α-Ga."]}, "run_times": {"relaxation_and_ground_state": ["The learned potential PET-OMat, first guess at the structure, which DFT may not use (9 atoms): 6 s on 4 vCPUs (AMD EPYC).", "r²SCAN single point, 5 runs (9 atoms): from 16 s (432 k-points, light settings) to 50 s (735 k-points, spin-polarised) on 4 vCPUs (AMD EPYC), summing to 2.5 min.", "r²SCAN single point, 5 runs (spin-polarised): from 18 s (9 atoms, 735 k-points) to 72 s (36 atoms, 108 k-points, light settings) on 16 vCPUs (AMD EPYC), summing to 4.2 min.", "r²SCAN relaxation, 3 runs (9 atoms, spin-polarised): from 23 s (324 k-points, 5 steps) to 32 s (735 k-points, 5 steps) on 16 vCPUs (AMD EPYC), summing to 84 s.", "r²SCAN single point, 4 runs (18 atoms, spin-polarised, light settings): from 2.0 min (6×6×6 k-mesh) to 7.2 min (216 k-points) on 16 vCPUs, summing to 18 min.", "r²SCAN single point with band energies (9 atoms, 735 k-points, bands at 210 k-points, spin-polarised): 40 s on 16 vCPUs (AMD EPYC).", "r²SCAN single point with density of states (9 atoms, 144 k-points, 1,152-point k-mesh for the density of states, spin-polarised): 42 s on 16 vCPUs (Intel Xeon).", "r²SCAN+SOC single point with density of states (9 atoms, 144 k-points, 1,152-point k-mesh for the density of states): 34 s on 16 vCPUs (AMD EPYC).", "Together these used 7.0 vCPU-hours."]}}